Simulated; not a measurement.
{"defect": "interstitial O", "place": "3.9 Å into the amorphous SiO₂ from interface 1, relaxed Si₀.₂₅Ge₀.₇₅(001) under SiO₂", "stack": "SiO₂ on relaxed Si₀.₂₅Ge₀.₇₅(001)", "series": ["interstitial O in a stack of SiO₂ on relaxed Si₀.₂₅Ge₀.₇₅(001), by its depth at interface 1, relaxed Si₀.₂₅Ge₀.₇₅(001) under SiO₂"], "model": "The clean cell has 212 atoms and is 11.2 × 11.2 Å in the plane. It repeats 18 Å of Si₀.₂₅Ge₀.₇₅ and 12 Å of amorphous SiO₂, with no vacuum. In the plane the Si₀.₂₅Ge₀.₇₅ has r²SCAN's lattice constant (a = 5.611 Å). The alloy is ordered, but its atoms that bond to the film's anions are all Si, and those that bear H are Ge. Its band edges are those of a 16-atom cell of another order, which in r²SCAN lay within 0.06 eV (about 10% of the gap) of the mean of six random 64-atom ones. The film is one small, fully bonded network of about 2.2 g/cm³, which stands in for the glass. The channel's atoms with one, two and three bonds to O number 5, 2 and 1 at interface 1, and 4, 3 and 2 at interface 2. The cell has the bonds of a model of SiO₂ on relaxed Si₀.₅Ge₀.₅(001). That is one of 48 networks that were annealed by switching bonds under a model of springs, with four H atoms on chosen sorts of site. The learned potential PET-MAD relaxed the lowest, and r²SCAN chose among eight for a low energy, a clean gap, a small field in the channel and a usual density. The cell was aged until 47 anneals and pushes with PET-MAD proposed nothing that r²SCAN put 0.01 eV lower. r²SCAN then relaxed its atoms and its period. A real interface has many local structures, and this is only one. The alloy's order has two planes of pure Ge and two of half Ge in turn, which a trend with depth will follow.", "method": "Plane-wave PAW DFT in our DFT code, with waves that fade out about a cutoff of 510 eV and end at 561, the one k-point (¼, ¼, ¼) and 0.01 eV of Gaussian smearing. The meta-GGA r²SCAN and the screened hybrid HSE06 each relaxed all the atoms, at a fixed lattice. The learned potential PET-MAD, which knows no charge, relaxed 136 starts near this site and proposed 26 forms. Rough neutral single points, and then the relaxed states' orbitals, suggested which charges could be stable with the Fermi level between about -1.6 and 2.5 eV on HSE06's scale below. No charge past ±4 was tried, nor past ±2 in a cell that differs from the clean one only by an O atom or an added H. r²SCAN relaxed the likeliest forms, and some that were built by rule, with the charge +2, +1, 0, −1 or −2. In each charge that it held, it also relaxed any new form among the lowest two that another learned potential found from those forms and 32 or more distortions. That search had two rounds, whose starts and forms are counted together, repeats included. The second had more and other distortions, and handed up to twice as many forms to r²SCAN. HSE06 relaxed the lowest of them and further starts, with the charge +1, 0, −1 or −2. Each charge's lowest state was then solved again, in every functional, with a free spin and a search for lower electronic states. A charge counts only if it stays at the defect. Its periodic images are removed by this study's own solution of Komsa and Pasquarello's model, with a Gaussian charge and a fitted dipole between layers of calculated permittivity, lined up at the far atoms. As a check, HSE06 relaxed each state again in a cell of twice the area, without that search. A layer's band edges are calculated apart, in the same functional on a k-mesh, and lined up by the potential at its inner atoms. They are the bulk material's, and lack a thin layer's confinement, though a monolayer's are those of the lone sheet. A crystal's have r²SCAN's shift from spin–orbit coupling, which nothing else has, and a glass's lie in the tails of its bands. No energy has vibrations or temperature.", "known_errors": "Against 10 measured levels of dangling bonds at Si and SiC under SiO₂, HSE06 was 0.58 eV off on average (28% of the gap). That failed our check, as it did no better between like cases than predicting no change. On Si its +1/0 levels were on average 0.31 eV too low (28%), and its 0/−1 levels 0.13 eV too high (12%). On SiC those of a C adatom over a second-layer C, which may not be the measured centre, were 2.01 eV too high (62%). Against 46 measured levels of main-group defects in bulk crystals, placed in the middle of such stacks' channels, HSE06 gave a value for 43, and was 0.13 eV off on average (7% of the gap). That missed our marks, but beat predicting no change between like cases. Against 24 measured levels of transition metals placed likewise, HSE06 was 0.18 eV off on average (13% of the gap). That passed our check. Against 9 measured levels in insulators, which are less surely assigned, HSE06 gave a value for 7, and was 0.54 eV off on average (8% of the insulator's calculated gap), mostly too low. That missed our marks, but beat predicting no change between like cases. Against 36 measured valence offsets at insulators, HSE06 was 0.73 eV off on average (36% of their size), mostly too low. That missed our marks, but beat predicting no change between like cases. HSE06's isotropic hyperfine couplings were a median of 22% from 9 measured ones. That missed our marks, but beat predicting no change between like cases. This stack's HSE06 barrier for electrons from Si₀.₂₅Ge₀.₇₅ into amorphous SiO₂, as a mean over its interfaces, is 0.81 eV (26%) under one laboratory's measurement. A 4×4 k-mesh moved r²SCAN's formation energies of seven defects by up to 0.03 eV (about 1%) in a stack on Si that is 12 Å wide, and a Si vacancy's by 0.18 eV (about 5%) in one of 11 Å. The search for forms had one round unless the method says two, and it can miss a lower one, above all in a glass. After one round, a harder search put some charge over 0.1 eV lower in r²SCAN in 18 of 70 random defects, by 0.55 eV on average (19% of those formation energies) and up to 1.3. After two, a third round did so in 8 of 50 others, by 0.47 eV on average (23% of those formation energies) and up to 1.0. A state with fewer than two unpaired electrons had our DFT code's light search for lower electronic states, and its standard one lowered none of 180 such states. In 139 defects, VASP's r²SCAN levels on the same structures differed by 0.02 eV on average (0.8% of the first layer's HSE06 gap).", "notes": ["In charge −2 the atoms ended in different forms in HSE06 and r²SCAN, so part of their difference is one of structure.", "In HSE06's charge 0 the added atom has pushed one of the stack's own over 2 Å away. The place given is the added atom's, and the trap may lie several Å from it.", "The defect may have further levels in its own layer's wider gap, since a charge whose orbital lies in the bands of Si₀.₂₅Ge₀.₇₅ can't be kept on it here."], "conventions": "Edges, levels and orbitals count from each functional's own valence edge of Si₀.₂₅Ge₀.₇₅, where that layer comes nearest to the defect. A formation energy has the Fermi level there, and exchanges atoms with O₂ molecules. Atoms keep their numbers in the clean stack. The near atoms' places count from the defect's centre, with z across the layers. Each is at its periodic image nearest that, so a bond may cross the cell's edge. An IAO charge is an atom's charge in our DFT code's intrinsic atomic orbitals. A distortion includes any shift of whole layers against each other, which so small a cell can exaggerate.", "band_edges_eV": {"HSE06": {"Si₀.₂₅Ge₀.₇₅": {"valence": 0.0, "conduction": 0.83}, "amorphous SiO₂": {"valence": -4.35, "conduction": 3.12}}, "HISS": {"Si₀.₂₅Ge₀.₇₅": {"valence": 0.0, "conduction": 1.11}, "amorphous SiO₂": {"valence": -4.91, "conduction": 3.63}}, "TASK": {"Si₀.₂₅Ge₀.₇₅": {"valence": 0.0, "conduction": 0.82}, "amorphous SiO₂": {"valence": -4.1, "conduction": 4.4}}, "r²SCAN": {"Si₀.₂₅Ge₀.₇₅": {"valence": 0.0, "conduction": 0.48}, "amorphous SiO₂": {"valence": -3.71, "conduction": 2.65}}, "G₀W₀ from HSE06, in the bulk crystal, on HSE06's scale, with no like correction to the defect's levels": {"known_error": "G₀W₀'s edges aren't shown to be better than the hybrids'. It has no vertex terms or vibrations, its gap of Si is 1.41 eV, or 26% over the 1.12 measured at room temperature, and a start from r²SCAN made seven crystals' gaps 6 to 15% narrower.", "Si₀.₂₅Ge₀.₇₅": {"valence": -0.53, "conduction": 0.48}}}, "lowest held charges as the Fermi level rises through the gap of Si₀.₂₅Ge₀.₇₅": {"HSE06": ["0", "−2"], "HISS": ["0", "−2"], "TASK": ["0", "−2"], "r²SCAN": ["−2"]}, "charge_transition_levels": [{"charges": "0/−2", "eV": {"HSE06": 0.32, "HISS": 0.6, "TASK": 0.03, "r²SCAN": -0.02}, "against Si₀.₂₅Ge₀.₇₅": {"in the gap": ["HSE06", "HISS", "TASK"], "under the valence edge": ["r²SCAN"]}, "in_HSE06": {"both_charges_can_be_the_lowest": true, "mass_weighted_distortion_angstrom_root_u": 19.5, "note": "The two charges differ in their bonds, so the distortion and any relaxation energy include that rebonding, which may have a barrier.", "from the edges of Si₀.₂₅Ge₀.₇₅, eV": {"over_valence": 0.32, "under_conduction": 0.51}, "from the edges of amorphous SiO₂, eV": {"over_valence": 4.67, "under_conduction": 2.8}, "eV in a cell of twice the area": 0.32}}], "charge_states": [{"charge": "0", "formation_energy_eV": {"HSE06": 1.06, "HISS": 1.0, "r²SCAN": 0.99}, "in_HSE06": {"net_spin_moment_mu_B": 0, "atoms": [{"atom": "O213", "bonds_angstrom": {"Si124": 1.604, "Si132": 1.618}, "bond_angles_degrees": [137.1], "iao_charge": -0.91}, {"atom": "Si124", "bonds_angstrom": {"O213": 1.604, "O185": 1.607, "O156": 1.622, "O162": 1.635}, "bond_angles_degrees": [106.6, 106.7, 108.2, 110.6, 112.2, 112.3], "iao_charge": 1.83, "iao_charge_in_the_clean_stack": 1.83}, {"atom": "O203", "bonds_angstrom": {"O198": 1.448, "Si132": 1.658}, "bond_angles_degrees": [107.9], "iao_charge": -0.5, "iao_charge_in_the_clean_stack": -0.91}, {"atom": "Si132", "bonds_angstrom": {"O181": 1.598, "O165": 1.599, "O213": 1.618, "O203": 1.658}, "bond_angles_degrees": [104.1, 107.0, 107.2, 107.4, 114.6, 116.8], "iao_charge": 1.88, "iao_charge_in_the_clean_stack": 1.87}, {"atom": "O198", "bonds_angstrom": {"O203": 1.448, "Si127": 1.653}, "bond_angles_degrees": [102.4], "iao_charge": -0.48, "iao_charge_in_the_clean_stack": -0.92}], "new_bonds_angstrom": {"Si124–O213": 1.6, "Si132–O213": 1.62, "O198–O203": 1.45}, "broken_bonds_angstrom": {"Si124–O203": 4.34, "Si132–O198": 2.51}, "largest_move_of_a_host_atom_angstrom": {"within 5 Å": 2.69, "beyond": 0.49}, "included_correction_for_periodic_images_eV": 0.0, "near_atoms_angstrom": {"O213": [0.0, 0.0, 0.0], "Si124": [1.27, -0.83, -0.53], "Si132": [-0.37, 1.55, 0.26], "O181": [0.31, 1.97, 1.64], "O165": [0.07, 2.37, -1.04], "O185": [0.84, -2.33, -0.92], "O156": [1.93, -0.17, -1.85], "O162": [2.46, -0.92, 0.59], "O203": [-1.99, 1.84, 0.51], "O153": [-1.17, -2.75, 1.51], "O198": [-2.56, 2.26, -0.75], "O190": [-2.44, -2.63, -0.84], "Si134": [-2.59, -2.79, 0.75], "Si117": [-0.26, 2.98, -2.49], "H107": [0.78, 0.23, -3.81], "O149": [0.81, -2.38, 3.16], "Si114": [1.08, -3.86, -0.52], "Si127": [-4.17, 1.93, -0.54]}}, "change of HSE06's formation energy in a cell of twice the area, eV": -0.05, "higher_forms_without_the_electronic_search": {"r²SCAN": [{"eV_higher": 0.61, "net_spin_moment_mu_B": 0, "new_bonds_angstrom": {"Si124–O213": 1.64, "O203–O213": 1.47}, "broken_bonds_angstrom": {"Si124–O203": 2.64}}, {"eV_higher": 0.91, "net_spin_moment_mu_B": 0, "new_bonds_angstrom": {"Si134–O213": 1.67, "O153–O213": 1.47}, "broken_bonds_angstrom": {"Si134–O153": 2.29}}, {"eV_higher": 0.96, "net_spin_moment_mu_B": 0, "new_bonds_angstrom": {"Si134–O213": 1.66, "O153–O213": 1.46}, "broken_bonds_angstrom": {"Si134–O153": 2.51}}]}}, {"charge": "−2", "formation_energy_eV": {"HSE06": 1.71, "HISS": 2.2, "r²SCAN": 0.96}, "in_HSE06": {"net_spin_moment_mu_B": 0, "atoms": [{"atom": "O213", "bonds_angstrom": {"Si124": 1.774, "Si114": 1.799, "Si135": 1.817}, "bond_angles_degrees": [93.0, 95.0, 157.2], "iao_charge": -0.91}], "new_bonds_angstrom": {"Si114–O213": 1.8, "Si124–O213": 1.77, "Si135–O213": 1.82}, "largest_move_of_a_host_atom_angstrom": {"within 5 Å": 0.91, "beyond": 0.35}, "localised_orbitals": [{"eV": -1.87, "spin": "both", "filling": 1.0, "share_on_the_near_atoms": 0.79, "largest_shares": {"O185": 0.34, "O213": 0.23, "O149": 0.06}}, {"eV": -1.5, "spin": "both", "filling": 1.0, "share_on_the_near_atoms": 0.85, "largest_shares": {"O213": 0.39, "O197": 0.23, "O185": 0.09}}], "included_correction_for_periodic_images_eV": 0.54, "near_atoms_angstrom": {"O203": [-0.05, -0.02, -0.18], "Si132": [-0.64, 1.44, 0.05], "Si124": [1.24, -1.04, -0.4], "O213": [0.44, -2.35, 0.49], "O181": [-0.16, 1.99, 1.51], "O156": [2.04, -0.01, -1.6], "O165": [-0.07, 2.43, -1.09], "O198": [-2.27, 1.55, -0.14], "O162": [2.53, -0.92, 0.69], "O185": [1.58, -2.33, -1.43], "H107": [0.8, 0.27, -3.7], "O190": [-2.63, -2.65, -0.81], "O149": [0.66, -2.35, 2.99], "Si114": [1.07, -3.67, -0.55], "Si135": [0.11, -3.47, 1.88], "O153": [-1.5, -3.34, 1.61], "Si117": [-0.24, 3.16, -2.48], "Si134": [-2.77, -2.94, 0.78]}}, "change of HSE06's formation energy in a cell of twice the area, eV": -0.05, "higher_forms_without_the_electronic_search": {"r²SCAN": [{"eV_higher": 0.04, "net_spin_moment_mu_B": 0, "new_bonds_angstrom": {"Si114–O213": 1.81, "Si124–O213": 1.77, "Si135–O213": 1.82}}, {"eV_higher": 0.54, "net_spin_moment_mu_B": 0, "new_bonds_angstrom": {"Si134–O213": 1.7, "Si135–O213": 1.69}}, {"eV_higher": 0.75, "net_spin_moment_mu_B": 0, "new_bonds_angstrom": {"Si124–O213": 1.55, "Si132–O213": 1.83}, "broken_bonds_angstrom": {"Si124–O203": 3.29}}]}}], "to_add_to_HSE06's_formation_energies_eV": {"with O from amorphous SiO₂ that is in equilibrium with the element Si": 4.29}, "charges_tried_and_not_held": {"HSE06": {"+1": "a hole lay in the stack's own filled states, wholly or in part", "−1": "a hole lay in the stack's own filled states, wholly or in part"}, "r²SCAN": {"+2": "a hole lay in the stack's own filled states, wholly or in part", "+1": "a hole lay in the stack's own filled states, wholly or in part", "−1": "a hole lay in the stack's own filled states, wholly or in part"}}, "agreement_of_the_functionals": {"formation_energies_of_one_sign": "2 of 2"}, "run_times": ["r²SCAN relaxation in our DFT code (212 atoms): 55 s on 16 vCPUs (AMD EPYC).", "search of the defect's forms with the learned potential PET-MAD, 2 runs (213 atoms): 401 to 837 s each on 16 vCPUs (AMD EPYC).", "r²SCAN single point with a search for lower states in our DFT code (212 atoms): 140 s on 16 vCPUs (AMD EPYC).", "r²SCAN rough single points on the proposed forms in our DFT code, 7 runs (213 atoms): 127 to 294 s each on 16 vCPUs (AMD EPYC 9755, Intel Xeon 6975P-C, Intel Xeon Platinum 8259CL).", "r²SCAN relaxation in our DFT code, 17 runs (212 to 213 atoms): 11 to 30 s each on one H100.", "relaxations with a learned potential, and not DFT, 4 runs (213 atoms): 5 to 9 s each on one shared H100.", "r²SCAN single point with a search for lower states in our DFT code, 3 runs (213 atoms): 12 to 16 s each on one H100.", "HSE06 relaxation in our DFT code (212 atoms): 328 s on 16 vCPUs (AMD EPYC).", "HSE06 single point with a search for lower states in our DFT code (212 atoms): 38 s on one H200.", "HSE06 relaxation in our DFT code, 7 runs (213 to 425 atoms): 17 to 65 s each on one H100.", "HSE06 single point with a search for lower states in our DFT code, 2 runs (213 atoms): 38 to 40 s each on one H100.", "HISS single point with a search for lower states in our DFT code, 3 runs (212 to 213 atoms): 55 to 89 s each on one H100.", "TASK single point with a search for lower states in our DFT code, 2 runs (213 atoms): 12 to 13 s each on one H100.", "TASK single point with a search for lower states in our DFT code (212 atoms): 139 s on 16 vCPUs (AMD EPYC).", "HSE06 relaxation in our DFT code (424 atoms): 44 s on one H200."]}